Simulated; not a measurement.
{"formula": "TlBi2CuS4", "space_group": "Cmcm", "property": "electric field gradients and quadrupole couplings", "method": {"name": "r²SCAN+rVV10", "program": "dft", "known_error": "In our tests on 74 crystals, 83 quadrupole couplings of various elements lay typically 10% from the measured ones, and within 25% four times in five, though small ones can be far off."}, "notes": ["The gradients are for atoms at rest. Vzz is the tensor's principal value of largest size. A coupling is the size of eQVzz/h, for the isotope's tabulated quadrupole moment Q (Stone, IAEA, INDC(NDS)-0833, 2021, and for Bi arXiv:2503.19488). A site's number counts its element's sites in the structure's order. The gradients are calculated with harder PAW data than usual, which can change the gradients at elements other than Bi by about a tenth.", "Spin–orbit coupling is left out, which can move the gradients at and beside Tl and Bi. In our tests it moved some heavy elements' by next to nothing, and Bi's in Bi₂Se₃ by over half.", "The remaining notes are on the crystal's structure and ground state.", "The ground state's two gaps alone don't show whether spin–orbit coupling has inverted the bands.", "r²SCAN+rVV10 puts Cu's and Ag's filled d levels too high, so such a compound's gap is typically 0.6 to 1.1 eV too narrow, and can close.", "With spin–orbit coupling a gap in r²SCAN+rVV10 is usually too narrow, unless the bands are inverted, so it needn't be nearer the real one than the gap without."], "caution": "Some of these results are doubtful; see the notes after them.", "values": {"sites": {"Tl": {"Vzz_1e21_V_per_m2": 6.36, "asymmetry": 0.12}, "Bi": {"Vzz_1e21_V_per_m2": -7.41, "asymmetry": 0.48, "Vzz_axis": "at 66° to its shortest bond (to S)", "isotope": "209Bi", "quadrupole_coupling_size_MHz": 75.6, "highest_NQR_line_MHz": 12.4}, "Cu": {"Vzz_1e21_V_per_m2": -4.25, "asymmetry": 0.91, "isotope": "63Cu", "quadrupole_coupling_size_MHz": 22.6, "highest_NQR_line_MHz": 12.7}, "S1": {"Vzz_1e21_V_per_m2": -9.97, "asymmetry": 0.07, "isotope": "33S", "quadrupole_coupling_size_MHz": 16.7, "highest_NQR_line_MHz": 8.37}, "S2": {"Vzz_1e21_V_per_m2": 4.77, "asymmetry": 0.9, "isotope": "33S", "quadrupole_coupling_size_MHz": 8.0, "highest_NQR_line_MHz": 4.51}, "S3": {"Vzz_1e21_V_per_m2": 1.55, "asymmetry": 0.44, "isotope": "33S", "quadrupole_coupling_size_MHz": 2.6, "highest_NQR_line_MHz": 1.34}}}, "structure": {"cell": {"a": 4.017, "b": 13.587, "c": 14.105}, "sites": [["Tl", "4c", 0, 0.1056, 0.25], ["Bi", "8f", 0, 0.3648, 0.0596], ["Cu", "4c", 0, 0.844, 0.25], ["S", "4a", 0, 0, 0], ["S", "4c", 0, 0.4267, 0.25], ["S", "8f", 0, 0.265, 0.6152]], "relaxed_in": "r²SCAN+rVV10", "starting_structure": "a calculated one from the Alexandria database"}, "ground_state": {"method": "r²SCAN+rVV10", "program": "dft", "energy_above_hull_meV_per_atom": 14, "magnetic_order": "none"}, "notes_on_the_results": {"notes": ["By Löwdin's projections, Bi's p orbital along the axis of Vzz holds 0.74 electrons, and the two across it 0.71 each on average. These counts move charge from anions to cations, so they compare only between sites with like neighbours, and to about 0.03 electron. In our tests an imbalance of under 0.2 electron followed the gradient poorly.", "Where the asymmetry is near 1, Vzz's sign and axis say little."]}, "run_times": {"this_property": ["r²SCAN+rVV10 single point with electric field gradients (16 atoms, 96 k-points, 800 eV cutoff): 2.5 min on 4 vCPUs (Intel Xeon).", "r²SCAN+rVV10 single point (16 atoms, 96 k-points): 77 s on 4 vCPUs (Intel Xeon).", "Together these used 15 vCPU-minutes."]}}